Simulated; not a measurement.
{"material": "amorphous SiO₂/largely crystalline HfO₂ with an oxide layer of Ho, at 10.9×10¹⁴ cations/cm²", "family": "thinner and thicker dipole layers between amorphous silica and largely crystalline hafnia", "design": {"dopant": "Ho", "codopant": null, "share": 50, "cations": 12}, "added_cations_1e14_per_cm2": {"Ho": 10.88}, "method": "Learned potentials made this structure. NEP89 quenched the two films, and PET-MAD relaxed them, and then, with every mass set to 25 u, melted the middle of the stack at 5000 K, held it at 3200 K for 4.5 ps, cooled it to 1400 K in 9 ps and then to 100 K, and relaxed it. r²SCAN in our DFT code at 500 eV (PAW, Γ point, dipole correction) then relaxed it for up to 12 steps, towards 0.12 eV/Å. Atoms tagged 0 stayed where the potentials put them, and those tagged 2 moved as one body. The undoped stacks' and crystalline oxides' values were calculated beforehand in our DFT code, with the same PAW files. A threshold shift is the vacuum step of a blank, which is the same stack with a layer of HfO₂, less this stack's. The learned potential is poor for open 4f shells, so it melted Y in place of Ho, and only the DFT relaxation tells the two apart. There Ho is trivalent, with its 4f electrons held in the core, so their levels are left out of the gap. The blank's layer has as many cations as this one. What HSE06 adds to the blank is taken from a blank with eight. No cell was tested for whether bonds still join the silica to the hafnia.", "check_against_measurements": "At this dose the method failed its check. With La, Al and Y, mean shifts from the blank were 0.37 V off, where predicting no shift gives 0.29, though the three came out in the measured order. From the stack with no layer, which wasn't the check's zero, they were 0.20 V off. The measured values were interpolated or scaled from other doses, and the other elements and quantities are unchecked at this one. No measured shift was compared for Ho.", "limits": "There is no silicon channel, gate metal or fixed charge, and the layer was put at the interface by hand. The potentials have no explicit long-range electrostatics. PET-MAD's energies favour large dipoles more than r²SCAN's do, so it probably exaggerates differences between layers. The slab's free faces can set its gap. The melt's height is fixed by an assumed volume for each oxide, which the added thickness mostly repeats.", "note": "This is one small glass. Its step scatters from glass to glass by 0.6 to 1.2 V, depending on the layer, so only the mean of many is a prediction. A state's shares are as our DFT code divides it among the atoms, and another division would give other shares.", "caution": "Some of these results are doubtful; see the notes after them.", "zero_of_the_shifts": "The blank only adds HfO₂ to HfO₂, which should shift nothing, yet its vacuum step lies 0.41 ± 0.05 V from that of the stack with no layer, for an unknown cause. So the zero of these shifts is unsure by about that much, and those from the blank were mostly more negative than the measured ones.", "threshold_shift_of_all_cells_V": {"mean": -0.715, "standard_error": 0.075, "cells": 128, "mean_from_the_stack_with_no_layer": -0.305}, "r2SCAN": {"vacuum_step_hafnia_less_silica_eV": -0.656, "slab_gap_eV": 4.014, "highest_filled_state_shares": {"Si": 0.0, "O": 0.95, "Hf": 0.04, "Ho": 0.0}, "lowest_empty_state_shares": {"Si": 0.02, "O": 0.52, "Hf": 0.06, "Ho": 0.39}, "threshold_shift_V": -1.007, "largest_force_left_eV_per_angstrom": 0.069, "dopants": {"Ho": {"effective_coordination_number": 5.75, "oxygen_bond_angstrom": 2.262, "share_of_its_oxygens_on_Si": 0.44, "share_of_its_oxygens_on_Hf": 0.62}}, "Si_O_Si_bridges": 39, "oxygens_on_one_Si": 18, "O_O_bonds": 0}, "structure_from_the_learned_potentials": {"cell_angstrom": [10.5, 10.5, 29.0], "elements": "Si O O Si O O O O O O O O O O Si O O O O Si O Si O Si O O O Si O O Si O Si Si O O O O O Si O O Si Si Si Si Si O O O O O O Si Si O O O Si Si Si Si O O O O O O Si Si O O O O O Hf O O Hf Hf O O O Hf Hf O Hf O Hf O O Hf O O O O O O O O O O Hf Hf O Hf O Hf Hf Hf O O Hf O O O O O O O O Hf O O O O O O Hf O O Hf O Hf Hf O Hf O Hf Hf Hf O O O Ho O Ho O Ho O O O O O O O O Ho O O O O Ho Ho Ho Ho O Ho Ho Ho O O Ho O", "tags": "011000001100101101111111010100100110011011101011111001101100001100000110122221121212221222111222221221211121111121112211121121211222111122212122111111111111111111111111111111", "positions_angstrom": [[5.218, 5.362, 7.861], [2.901, 6.606, 9.755], [8.536, 1.944, 10.577], [4.324, 3.213, 5.972], [1.137, 1.319, 5.788], [6.629, 0.207, 5.99], [0.399, 10.289, 7.942], [4.559, 6.758, 7.302], [3.205, 4.081, 9.783], [2.235, 3.605, 14.178], [2.836, 3.386, 5.33], [2.194, 7.564, 6.518], [1.086, 8.488, 9.71], [7.838, 1.337, 8.108], [2.407, 2.843, 9.165], [9.453, 7.814, 12.57], [4.456, 1.588, 6.101], [9.272, 9.508, 9.715], [7.978, 6.43, 9.216], [0.653, 0.575, 13.287], [5.509, 5.504, 9.423], [4.871, 0.93, 9.535], [3.322, 1.521, 9.441], [3.498, 3.293, 15.136], [0.028, 6.51, 5.369], [1.467, 9.855, 14.003], [10.154, 7.907, 7.523], [2.673, 8.21, 9.873], [5.563, 3.87, 5.096], [4.366, 4.037, 7.394], [0.378, 4.083, 11.009], [4.326, 9.26, 6.149], [7.028, 4.199, 5.798], [8.793, 5.085, 8.848], [3.066, 8.728, 11.32], [3.38, 8.829, 8.514], [7.637, 2.713, 6.006], [3.339, 1.809, 15.782], [5.927, 2.16, 9.723], [1.472, 2.885, 6.066], [4.023, 5.528, 11.971], [7.484, 9.619, 11.664], [6.003, 9.086, 11.24], [0.607, 7.782, 6.2], [3.006, 5.363, 10.77], [0.201, 0.11, 6.321], [8.693, 9.254, 12.633], [7.845, 3.799, 8.927], [0.122, 1.504, 14.558], [4.826, 7.063, 14.77], [6.819, 3.903, 16.379], [1.792, 2.91, 7.658], [9.182, 0.542, 6.009], [6.616, 6.483, 10.096], [7.527, 2.281, 9.397], [9.522, 5.233, 7.419], [5.15, 10.384, 10.755], [0.942, 2.867, 10.029], [10.381, 8.952, 8.755], [7.81, 1.194, 6.506], [5.103, 0.162, 6.542], [3.623, 8.076, 7.088], [9.799, 4.955, 10.155], [10.117, 3.771, 12.426], [5.194, 0.178, 8.15], [0.514, 9.245, 5.485], [6.644, 5.122, 7.093], [0.252, 3.848, 5.593], [9.777, 5.136, 5.832], [6.6, 3.113, 14.972], [1.535, 5.1, 11.441], [8.309, 4.967, 5.11], [10.258, 4.517, 20.21], [5.059, 8.44, 22.079], [5.06, 5.721, 21.895], [1.562, 6.976, 23.477], [1.561, 5.722, 21.895], [3.327, 9.85, 20.271], [8.566, 5.913, 19.779], [5.057, 1.72, 23.468], [7.452, 6.629, 14.397], [3.307, 0.427, 23.833], [3.28, 1.806, 19.853], [6.808, 9.558, 22.365], [10.309, 4.313, 22.383], [1.556, 3.195, 22.086], [3.316, 8.664, 18.622], [6.806, 2.867, 23.902], [8.556, 1.72, 23.471], [8.559, 3.198, 22.09], [5.177, 4.595, 18.383], [10.299, 3.294, 18.386], [8.518, 1.914, 17.954], [6.808, 8.122, 23.899], [1.552, 0.472, 21.882], [8.563, 5.726, 21.901], [8.556, 0.473, 21.882], [1.561, 8.442, 22.079], [3.296, 7.131, 20.017], [10.306, 2.867, 23.904], [5.057, 0.469, 21.881], [6.815, 7.081, 19.883], [3.309, 4.31, 22.375], [8.55, 0.695, 19.768], [1.401, 4.582, 18.25], [0.302, 3.644, 14.424], [3.31, 8.124, 23.898], [1.569, 5.923, 19.748], [6.368, 8.436, 14.579], [1.492, 0.784, 19.803], [10.261, 9.873, 20.219], [10.258, 1.892, 19.914], [5.06, 6.974, 23.478], [8.443, 9.828, 18.234], [3.279, 4.619, 20.211], [6.826, 9.789, 20.197], [6.806, 0.426, 23.838], [3.312, 5.679, 23.85], [5.08, 9.873, 18.368], [6.881, 4.548, 20.245], [1.601, 9.89, 18.362], [3.31, 9.558, 22.361], [1.34, 1.921, 17.895], [6.83, 1.869, 19.994], [6.81, 5.679, 23.855], [10.028, 3.666, 16.236], [8.56, 8.445, 22.087], [8.546, 4.537, 18.267], [6.78, 3.312, 18.509], [5.059, 3.194, 22.084], [10.317, 5.679, 23.858], [1.556, 1.72, 23.47], [10.064, 5.644, 14.521], [5.018, 5.975, 19.789], [6.768, 8.532, 18.462], [10.312, 9.411, 16.211], [10.311, 9.56, 22.363], [10.304, 0.425, 23.838], [8.562, 6.977, 23.483], [5.065, 0.788, 19.815], [6.808, 4.312, 22.38], [10.298, 7.001, 19.867], [3.307, 2.868, 23.899], [10.314, 8.123, 23.897], [8.491, 0.278, 16.193], [5.008, 3.42, 14.409], [8.427, 5.406, 16.178], [7.451, 3.988, 13.893], [0.138, 7.934, 14.56], [4.93, 7.343, 18.034], [8.228, 9.394, 14.197], [4.971, 9.872, 14.375], [6.829, 1.547, 15.256], [3.282, 9.296, 16.516], [9.828, 10.415, 12.496], [6.093, 8.005, 10.036], [1.822, 7.259, 17.959], [3.28, 6.656, 16.269], [2.083, 7.243, 14.58], [5.57, 8.221, 12.551], [6.927, 5.892, 11.569], [5.233, 1.968, 17.995], [10.305, 8.538, 18.371], [8.772, 5.675, 12.691], [3.302, 3.358, 18.303], [1.642, 0.269, 16.301], [8.402, 7.134, 17.794], [5.585, 5.533, 13.342], [5.002, 0.342, 16.309], [10.274, 0.81, 10.438], [1.296, 1.304, 12.062], [3.467, 4.457, 16.246], [3.41, 8.637, 13.424], [6.733, 9.269, 16.396]]}, "structure_after_r2SCAN": {"cell_angstrom": [10.5, 10.5, 29.0], "elements": "Si O O Si O O O O O O O O O O Si O O O O Si O Si O Si O O O Si O O Si O Si Si O O O O O Si O O Si Si Si Si Si O O O O O O Si Si O O O Si Si Si Si O O O O O O Si Si O O O O O Hf O O Hf Hf O O O Hf Hf O Hf O Hf O O Hf O O O O O O O O O O Hf Hf O Hf O Hf Hf Hf O O Hf O O O O O O O O Hf O O O O O O Hf O O Hf O Hf Hf O Hf O Hf Hf Hf O O O Ho O Ho O Ho O O O O O O O O Ho O O O O Ho Ho Ho Ho O Ho Ho Ho O O Ho O", "tags": "011000001100101101111111010100100110011011101011111001101100001100000110122221121212221222111222221221211121111121112211121121211222111122212122111111111111111111111111111111", "positions_angstrom": [[5.218, 5.362, 7.861], [2.829, 6.575, 9.695], [8.503, 1.957, 10.578], [4.324, 3.213, 5.972], [1.137, 1.319, 5.788], [6.629, 0.207, 5.99], [0.399, 10.289, 7.942], [4.559, 6.758, 7.302], [3.173, 4.057, 9.804], [2.098, 3.619, 14.096], [2.836, 3.386, 5.33], [2.194, 7.564, 6.518], [1.08, 8.506, 9.716], [7.838, 1.337, 8.108], [2.363, 2.834, 9.18], [9.367, 7.84, 12.618], [4.456, 1.588, 6.101], [9.257, 9.497, 9.704], [7.919, 6.441, 9.196], [0.576, 0.562, 13.242], [5.478, 5.484, 9.426], [4.838, 0.931, 9.527], [3.289, 1.516, 9.434], [3.354, 3.3, 15.067], [0.028, 6.51, 5.369], [1.358, 9.824, 13.962], [10.154, 7.907, 7.523], [2.659, 8.185, 9.856], [5.563, 3.87, 5.096], [4.366, 4.037, 7.394], [0.307, 4.102, 10.997], [4.326, 9.26, 6.149], [7.028, 4.199, 5.798], [8.754, 5.104, 8.834], [3.076, 8.661, 11.305], [3.38, 8.829, 8.514], [7.637, 2.713, 6.006], [3.184, 1.812, 15.696], [5.907, 2.151, 9.713], [1.472, 2.885, 6.066], [3.956, 5.588, 11.947], [7.415, 9.589, 11.599], [5.914, 9.08, 11.228], [0.607, 7.782, 6.2], [2.948, 5.363, 10.752], [0.201, 0.11, 6.321], [8.59, 9.277, 12.626], [7.819, 3.804, 8.918], [0.08, 1.52, 14.5], [4.694, 7.051, 14.736], [6.656, 3.955, 16.32], [1.792, 2.91, 7.658], [9.182, 0.542, 6.009], [6.565, 6.49, 10.091], [7.501, 2.288, 9.388], [9.522, 5.233, 7.419], [5.08, 10.39, 10.75], [0.882, 2.876, 10.019], [10.381, 8.952, 8.755], [7.81, 1.194, 6.506], [5.103, 0.162, 6.542], [3.623, 8.076, 7.088], [9.761, 4.99, 10.13], [10.025, 3.815, 12.411], [5.194, 0.178, 8.15], [0.514, 9.245, 5.485], [6.644, 5.122, 7.093], [0.252, 3.848, 5.593], [9.777, 5.136, 5.832], [6.454, 3.136, 14.927], [1.479, 5.101, 11.422], [8.309, 4.967, 5.11], [10.061, 4.543, 20.137], [4.855, 8.468, 22.008], [4.856, 5.749, 21.824], [1.358, 7.004, 23.405], [1.357, 5.75, 21.824], [3.124, 9.873, 20.195], [8.376, 5.933, 19.711], [4.853, 1.748, 23.397], [7.333, 6.637, 14.369], [3.103, 0.455, 23.762], [3.079, 1.828, 19.782], [6.604, 9.586, 22.294], [10.105, 4.341, 22.311], [1.352, 3.224, 22.015], [3.117, 8.696, 18.544], [6.601, 2.896, 23.831], [8.352, 1.748, 23.4], [8.354, 3.227, 22.018], [4.966, 4.616, 18.313], [10.113, 3.306, 18.323], [8.331, 1.91, 17.88], [6.604, 8.15, 23.828], [1.348, 0.5, 21.81], [8.359, 5.755, 21.83], [8.351, 0.501, 21.811], [1.357, 8.47, 22.007], [3.096, 7.158, 19.939], [10.102, 2.895, 23.833], [4.853, 0.498, 21.81], [6.62, 7.105, 19.818], [3.104, 4.338, 22.304], [8.36, 0.716, 19.701], [1.219, 4.592, 18.186], [0.177, 3.658, 14.402], [3.106, 8.152, 23.826], [1.373, 5.945, 19.674], [6.231, 8.44, 14.567], [1.296, 0.803, 19.734], [10.067, 9.89, 20.137], [10.064, 1.917, 19.855], [4.855, 7.002, 23.406], [8.27, 9.829, 18.176], [3.081, 4.64, 20.13], [6.633, 9.816, 20.126], [6.601, 0.454, 23.766], [3.108, 5.707, 23.779], [4.892, 9.897, 18.306], [6.676, 4.577, 20.166], [1.401, 9.909, 18.288], [3.106, 9.587, 22.29], [1.155, 1.932, 17.821], [6.64, 1.896, 19.925], [6.606, 5.707, 23.784], [9.838, 3.671, 16.184], [8.356, 8.473, 22.016], [8.361, 4.546, 18.209], [6.578, 3.338, 18.439], [4.855, 3.223, 22.012], [10.113, 5.708, 23.787], [1.351, 1.748, 23.398], [9.947, 5.679, 14.533], [4.82, 5.994, 19.72], [6.578, 8.558, 18.415], [10.15, 9.446, 16.154], [10.106, 9.589, 22.292], [10.1, 0.454, 23.767], [8.358, 7.005, 23.412], [4.868, 0.82, 19.747], [6.604, 4.341, 22.309], [10.107, 7.027, 19.783], [3.102, 2.896, 23.828], [10.11, 8.151, 23.826], [8.303, 0.273, 16.166], [4.869, 3.459, 14.36], [8.288, 5.425, 16.148], [7.324, 4.004, 13.848], [0.05, 7.943, 14.571], [4.738, 7.365, 17.96], [8.055, 9.445, 14.161], [4.817, 9.851, 14.348], [6.66, 1.571, 15.234], [3.111, 9.352, 16.461], [9.717, 10.443, 12.475], [5.996, 7.996, 10.026], [1.633, 7.276, 17.867], [3.164, 6.631, 16.247], [1.977, 7.238, 14.582], [5.502, 8.223, 12.552], [6.866, 5.929, 11.574], [5.03, 1.995, 17.933], [10.122, 8.563, 18.306], [8.674, 5.712, 12.722], [3.108, 3.375, 18.248], [1.473, 0.289, 16.247], [8.222, 7.142, 17.726], [5.504, 5.549, 13.321], [4.821, 0.352, 16.256], [10.209, 0.81, 10.413], [1.234, 1.25, 11.996], [3.282, 4.447, 16.193], [3.306, 8.591, 13.418], [6.564, 9.317, 16.359]]}, "notes_on_the_results": {"known_limit": "Where our DFT code holds a lanthanide's 4f shell in the core, it uses pslibrary's PAW files with an added f projector. That projector was set by agreement with VASP, so a repeat in VASP isn't wholly independent. "}, "run_times": ["melt and quench of 2 cells with the learned potential PET-MAD, 64 runs (174 atoms): 2,765 to 5,926 s each on 4 vCPUs (AMD EPYC, Intel Xeon).", "r²SCAN relaxation in our DFT code, 128 runs (174 atoms): 174 to 1,104 s each on 16 vCPUs (AMD EPYC, Intel Xeon).", "HSE06 single point in our DFT code, 4 runs (174 atoms): 585 to 1,023 s each on 16 vCPUs (AMD EPYC, Intel Xeon)."]}